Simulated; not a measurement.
{"formula": "Sr6Mg7H26", "space_group": "C2/m", "property": "Seebeck coefficient against doping and temperature", "of": {"carriers": "electrons"}, "method": {"name": "Boltzmann equation at a constant relaxation time, on HSE06's bands with spin–orbit coupling, as our own script fitted them to its levels and r²SCAN's", "program": "The DFT code and BoltzTraP2 26.3.1", "known_error": "In our only tests with gaps over 1 eV in r²SCAN, on three oxides and TiCoSb, whose gaps reach 2.2 eV, it fell short of all 14 measured coefficients, typically by a third. Our checks add no k-points between the lines that a note describes, so a value can occasionally be off by several times what they show, above all where many bands cross near an edge, as in a supercell."}, "notes": ["Each mass is that of one parabolic band with as many electrons and the same conductivity or Seebeck coefficient.", "The values without an axis are for grains of all orientations side by side. In so low a symmetry the axes are the conductivity's principal ones, which are found anew at each doping and temperature.", "While one sign of carrier conducts, the coefficient depends on how the relaxation time changes with energy, and not on its length. The second set of values has scattering in proportion to the density of states, which in doped crystals missed measurements by more, nearly always falling short, and sometimes had the wrong sign.", "The highest power factor is sought among the dopings of 10¹⁷ to 10²¹ per cm³ that give the coefficient the carriers' own sign, and leave the Fermi level within 0.5 eV of the gap.", "Doping only moves the Fermi level in the static crystal's bands, which is crude at 10²¹ per cm³. Phonon drag and polarons are left out, and whether the crystal can be so doped or so heated isn't calculated.", "The remaining notes are on the crystal's structure and ground state.", "The measured crystal that matches it was made under high pressure, and may be only metastable at normal pressure.", "The gap in r²SCAN is typically 20 to 30% too narrow, by our tests."], "structure": {"cell": {"a": 18.14, "b": 5.618, "c": 11.549, "beta": 128.45}, "sites": [["Sr", "4i", 0.1443, 0, 0.4064], ["Sr", "4i", 0.1598, 0, 0.9018], ["Sr", "4i", 0.3512, 0, 0.8455], ["Mg", "2a", 0, 0, 0], ["Mg", "4h", 0, 0.2441, 0.5], ["Mg", "4i", 0.2783, 0, 0.2901], ["Mg", "4i", 0.4844, 0, 0.2207], ["H", "4i", 0.0931, 0, 0.5771], ["H", "4i", 0.1291, 0, 0.1684], ["H", "4i", 0.3503, 0, 0.0763], ["H", "4i", 0.3849, 0, 0.6708], ["H", "4i", 0.4122, 0, 0.4231], ["H", "8j", 0.0124, 0.2264, 0.6789], ["H", "8j", 0.0263, 0.2535, 0.9162], ["H", "8j", 0.2452, 0.2588, 0.6193], ["H", "8j", 0.2483, 0.2662, 0.8537]], "relaxed_in": "r²SCAN", "starting_structure": "a calculated one from the Materials Project"}, "values": {"net_doping_per_cm3": [1e+18, 1e+19, 1e+20, 1e+21], "seebeck_coefficient_microvolt_per_K": {"300 K": [-564, -367, -176, -23], "600 K": [-629, -431, -234, -54], "900 K": [-665, -467, -269, -86]}, "seebeck_coefficient_with_scattering_by_density_of_states_microvolt_per_K": {"300 K": [-530, -333, -154, -15], "600 K": [-611, -413, -219, -29], "900 K": [-645, -446, -248, -47]}, "seebeck_coefficient_by_axis_microvolt_per_K": {"best conducting": {"300 K": [-568, -370, -179, -26], "600 K": [-634, -436, -238, -54], "900 K": [-667, -469, -271, -79]}, "second": {"300 K": [-552, -355, -161, -15], "600 K": [-610, -411, -213, -51], "900 K": [-647, -449, -252, -94]}, "third": {"300 K": [-577, -380, -192, -17], "600 K": [-647, -449, -251, -60], "900 K": [-687, -488, -290, -102]}}, "conductivity_over_relaxation_time_1e18_per_ohm_m_s": {"300 K": [0.03, 0.3, 2.9, 22], "600 K": [0.027, 0.27, 2.7, 21], "900 K": [0.024, 0.24, 2.4, 19]}, "conductivity_over_relaxation_time_by_axis_1e18_per_ohm_m_s": {"best conducting": {"300 K": [0.053, 0.53, 5.3, 43], "600 K": [0.05, 0.5, 5.0, 41], "900 K": [0.046, 0.46, 4.5, 36]}, "second": {"300 K": [0.026, 0.26, 2.5, 12], "600 K": [0.021, 0.21, 2.0, 12], "900 K": [0.017, 0.17, 1.6, 11]}, "third": {"300 K": [0.0099, 0.099, 1.0, 9.3], "600 K": [0.01, 0.1, 1.0, 9.2], "900 K": [0.01, 0.1, 1.0, 8.9]}}, "fermi_level_above_the_conduction_band_bottom_eV": {"300 K": [-0.11, -0.05, 0.03, 0.23], "600 K": [-0.27, -0.15, -0.02, 0.22], "900 K": [-0.44, -0.26, -0.07, 0.2]}, "conductivity_mass_in_electron_masses": {"300 K": [0.95, 0.95, 0.97, 1.3], "600 K": [1.0, 1.0, 1.1, 1.4], "900 K": [1.2, 1.2, 1.2, 1.5]}, "seebeck_mass_in_electron_masses": {"300 K": [1.7, 1.7, 1.7, 0.76], "600 K": [1.4, 1.4, 1.4, 0.92], "900 K": [1.3, 1.3, 1.2, 1.0]}, "highest_power_factor_over_relaxation_time_1e10_W_per_m_K2_s": {"300 K": 9.0, "600 K": 16, "900 K": 21}, "doping_at_that_power_factor_per_cm3": {"300 K": 1e+20, "600 K": 2e+20, "900 K": 3e+20}, "seebeck_coefficient_at_that_power_factor_microvolt_per_K": {"300 K": -160, "600 K": -175, "900 K": -178}, "gap_of_these_bands_eV": 3.93}, "ground_state": {"method": "r²SCAN", "program": "dft", "energy_above_hull_meV_per_atom": 3, "magnetic_order": "none"}, "notes_on_the_results": {"notes": ["The bands are r²SCAN's, corrected by a fit to HSE06's own levels at 36 k-points. Near the edges the fit misses a point that is left out of it by about 3 meV, on average.", "The bands have a gap of 3.93 eV, against a gap of 3.49 eV in r²SCAN with spin–orbit coupling.", "Within 0.3 eV of their bottom, the conduction bands have minima at a point near k = (0.61, 0, −0.51) (2 valleys) and at a point near k = (0.67, 0, −0.75) (2 valleys, 0.25 eV higher). Here k is in the reciprocal axes of the conventional cell. Valleys with a barrier of under 15 meV between them count as one. Where two bands cross, the interpolation can make the crossing look like a valley.", "The sums count the calculated bands' states within 1.2 eV of the band edges, with BoltzTraP2's limit on the Fermi function's argument (fd._FD_XMAX) set to 60. For the second set, our script finds the mean squared velocity at each energy in bins of 0.005 meV, on up to eight randomly shifted k-meshes.", "BoltzTraP2 interpolated the bands from 1,358 k-points that symmetry leaves distinct, and misses further points near the edges by about 1 meV. The crystal's lattice planes lie up to 9.0 Å apart, so each k-point near a band edge was put on a line of 16 across the zone, at right angles to those planes. As a check, the sums were repeated with lines of half as many, and with a Fourier series that is smoother from one line to the next, each time with other random shifts. That changes the given tables of Seebeck coefficients and conductivities by 1% or less, with a coefficient's size taken as at least 86 μV/K and at most 500."]}, "run_times": {"this_property": ["r²SCAN+SOC single point with band energies, 8 runs (39 atoms, 24 k-points): from 23 s (bands at 6 k-points) to 88 s (bands at 85 k-points) on 16 vCPUs (Intel Xeon), summing to 8.3 min.", "Gaussian-process model of a hybrid's correction to the bands, 3 runs: 1 to 2 s each on 4 vCPUs (AMD EPYC), summing to 4 s.", "HSE06+SOC single point with band energies, 3 runs (39 atoms, 12 k-points, light settings): from 1.7 min to 2.8 min (both of those: bands at 9 k-points) on 32 vCPUs, summing to 6.4 min.", "r²SCAN+SOC single point with band energies, 11 runs (39 atoms, 24 k-points): from 66 s (bands at 88 k-points) to 4.3 min (bands at 89 k-points) on 16 vCPUs (Intel Xeon), summing to 26 min.", "BoltzTraP2, band interpolation and Boltzmann transport, 3 runs (39 atoms, 13 bands): from 11 s (686 irreducible k-points) to 19 s (1,358 irreducible k-points) on 4 vCPUs (AMD EPYC), summing to 43 s.", "BoltzTraP2, band interpolation and search for valleys (39 atoms, 13 bands, 393 irreducible k-points): 3 s on 4 vCPUs (AMD EPYC).", "Together these used 12 vCPU-hours."]}}